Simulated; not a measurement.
{"formula": "KLiWO4·H2O", "space_group": "Pbca", "property": "orbital make-up of the electronic states", "method": {"name": "r²SCAN, with Löwdin's projections of the states", "program": "our DFT code", "known_error": "In our tests on 61 crystals, our DFT code and VASP agreed within 0.05 eV on a centre and 1 point on a share nine times in ten, but another choice of orbitals often changes a share by 10 to 60% of itself, and typically moves a centre by 0.1 eV, or by 0.3 for an early metal's d and 0.7 for a metal's p."}, "notes": ["Our DFT code projects the states on free atoms' orbitals, made orthogonal by Löwdin's method, and our own script averages over energy, so counts and shares are approximate.", "A shell's centre is the mean energy of the middle 80% of its filled states, over all its element's atoms, and its marks are the means around their 10% and 90% points. Its count includes its share of the bonds, so a formally empty shell has one too.", "What a shell has below the lowest energy that is counted, as in the 2s bands of N, O and F, is left out, so its count can be short.", "Energies are from the valence-band top, and states are counted down to −12 eV, or −17 for K 3p. A shell may have gaps between its marks, so its centre is a mean and needn't be a level. Weight in a distant band can pull a mark far out, and the centre too.", "The shares of the highest filled and the lowest empty state are means over any states that are degenerate with them. Those within 0.3 eV can differ, since a flatter band nearby can outweigh that state.", "The rest of the states lies in shells that aren't named, such as most elements' outer s, or in no orbital, as between the atoms. Most metals' empty p shells aren't projected on, so their neighbours' counts and shares take in part of that weight.", "These states are calculated without spin–orbit coupling, which would split W 5d.", "The remaining notes are on the crystal's structure and ground state.", "In a wide-gap oxide of Ti, V, Nb, Ta, Mo or W, the gap in r²SCAN is typically 0 to 15% below the measured edge of absorption, by our tests."], "structure": {"cell": {"a": 7.691, "b": 12.837, "c": 10.628}, "sites": [["K", "8c", 0.1883, 0.1332, 0.197], ["Li", "8c", 0.0132, 0.1768, 0.9317], ["W", "8c", 0.0631, 0.6235, 0.87], ["O", "8c", 0.0334, 0.0031, 0.6669], ["O", "8c", 0.0666, 0.1945, 0.5191], ["O", "8c", 0.0809, 0.7012, 0.7316], ["O", "8c", 0.1384, 0.6056, 0.4462], ["O", "8c", 0.2251, 0.1007, 0.934], ["H", "8c", 0.1597, 0.5302, 0.4431], ["H", "8c", 0.2514, 0.6357, 0.4723]], "relaxed_in": "r²SCAN", "starting_structure": "a measured one from the Crystallography Open Database"}, "values": {"filled_shells": {"K 3p": {"electrons_per_atom": 6.0, "centre_eV": -10.69, "lower_mark_eV": -10.7, "upper_mark_eV": -10.6}, "W 5d": {"electrons_per_atom": 3.2, "centre_eV": -2.98, "lower_mark_eV": -3.6, "upper_mark_eV": -2.5}, "O 2p": {"electrons_per_atom": 4.9, "centre_eV": -1.66, "lower_mark_eV": -4.3, "upper_mark_eV": -0.2}, "H 1s": {"electrons_per_atom": 0.4, "centre_eV": -6.1, "lower_mark_eV": -6.6, "upper_mark_eV": -3.7}}, "shares_within_0.3_eV_of_the_valence_band_top_percent": {"O 2p": 98, "the rest": 2}, "shares_within_0.3_eV_of_the_conduction_band_bottom_percent": {"W 5d": 57, "O 2p": 34, "H 1s": 1, "the rest": 8}, "shares_of_the_highest_filled_state_percent": {"O 2p": 98, "the rest": 1}, "shares_of_the_lowest_empty_state_percent": {"W 5d": 56, "O 2p": 30, "H 1s": 2, "the rest": 12}}, "ground_state": {"method": "r²SCAN", "program": "our DFT code", "energy_above_hull_meV_per_atom": 0, "magnetic_order": "none"}, "notes_on_the_results": {"notes": ["The highest energy at which K 3p holds most of the states is −10.56 eV, and the next band begins 3.90 eV above that."]}, "run_times": {"this_property": ["Our DFT code, r²SCAN single point with density of states (80 atoms, 36 k-points, 240-point k-mesh for the density of states): 4.7 min on 16 vCPUs (AMD EPYC)."]}}